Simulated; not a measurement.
{"formula": "C14H10Li2O6", "space_group": "P2_1/c", "property": "orbital make-up of the electronic states", "method": {"name": "r²SCAN+rVV10, with Löwdin's projections of the states", "program": "our DFT code", "known_error": "In our tests on 61 crystals, our DFT code and VASP agreed within 0.05 eV on a centre and 1 point on a share nine times in ten, but another choice of orbitals often changes a share by 10 to 60% of itself, and typically moves a centre by 0.1 eV, or by 0.3 for an early metal's d and 0.7 for a metal's p."}, "notes": ["Our DFT code projects the states on free atoms' orbitals, made orthogonal by Löwdin's method, and our own script averages over energy, so counts and shares are approximate.", "A shell's centre is the mean energy of the middle 80% of its filled states, over all its element's atoms, and its marks are the means around their 10% and 90% points. Its count includes its share of the bonds, so a formally empty shell has one too.", "What a shell has below the lowest energy that is counted, as in the 2s bands of N, O and F, is left out, so its count can be short.", "Energies are from the valence-band top, and states are counted down to −12 eV. A shell may have gaps between its marks, so its centre is a mean and needn't be a level. Weight in a distant band can pull a mark far out, and the centre too.", "The shares of the highest filled and the lowest empty state are means over any states that are degenerate with them. Those within 0.3 eV can differ, since a flatter band nearby can outweigh that state.", "The rest of the states lies in shells that aren't named, such as most elements' outer s, or in no orbital, as between the atoms. Most metals' empty p shells aren't projected on, so their neighbours' counts and shares take in part of that weight.", "The remaining notes are on the crystal's structure and ground state.", "The gap in r²SCAN+rVV10 is typically 20 to 30% too narrow, by our tests."], "values": {"filled_shells": {"H 1s": {"electrons_per_atom": 0.6, "centre_eV": -6.38, "lower_mark_eV": -9.4, "upper_mark_eV": -3.8}, "C 2p": {"electrons_per_atom": 2.6, "centre_eV": -5.18, "lower_mark_eV": -9.6, "upper_mark_eV": -1.1}, "O 2p": {"electrons_per_atom": 4.9, "centre_eV": -4.1, "lower_mark_eV": -7.9, "upper_mark_eV": -1.1}}, "shares_within_0.3_eV_of_the_valence_band_top_percent": {"C 2p": 69, "O 2p": 30, "the rest": 1}, "shares_within_0.3_eV_of_the_conduction_band_bottom_percent": {"C 2p": 72, "O 2p": 25, "the rest": 2}, "shares_of_the_highest_filled_state_percent": {"C 2p": 69, "O 2p": 30, "the rest": 1}, "shares_of_the_lowest_empty_state_percent": {"C 2p": 71, "O 2p": 26, "the rest": 2}}, "structure": {"cell": {"a": 8.031, "b": 5.059, "c": 14.655, "beta": 95.41}, "sites": [["Li", "4e", 0.007, 0.0421, 0.091], ["H", "4e", 0.0126, 0.1022, 0.3369], ["H", "4e", 0.0761, 0.7283, 0.7433], ["H", "4e", 0.2297, 0.0767, 0.5972], ["H", "4e", 0.2855, 0.1697, 0.288], ["H", "4e", 0.4071, 0.7208, 0.1974], ["C", "4e", 0.2838, 0.6663, 0.8779], ["C", "4e", 0.3206, 0.0295, 0.9959], ["C", "4e", 0.3635, 0.1069, 0.6053], ["C", "4e", 0.3644, 0.0362, 0.331], ["C", "4e", 0.3886, 0.6625, 0.4372], ["C", "4e", 0.4351, 0.1953, 0.0567], ["C", "4e", 0.4647, 0.5639, 0.161], ["O", "4e", 0.0537, 0.7365, 0.6767], ["O", "4e", 0.1226, 0.6878, 0.8645], ["O", "4e", 0.1663, 0.0596, 0.9991]], "relaxed_in": "r²SCAN+rVV10", "starting_structure": "a measured one from the Crystallography Open Database"}, "ground_state": {"method": "r²SCAN+rVV10", "program": "our DFT code", "energy_above_hull_meV_per_atom": 166, "magnetic_order": "none"}, "run_times": {"this_property": ["Our DFT code, r²SCAN+rVV10 single point with density of states (64 atoms, 60 k-points, 308-point k-mesh for the density of states): 1.8 min on 16 vCPUs (AMD EPYC)."]}}